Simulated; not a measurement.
{"material": "amorphous Hf₇₅Si₉Zr₉Ta₇ oxide", "nominal_atomic_percent": {"Hf": 24.71, "O": 67.05, "Si": 2.97, "Ta": 2.31, "Zr": 2.97}, "how_its_cells_were_made": "The learned potential PET-MAD-S 1.6 cooled 6 melts of about 99 atoms (starting temperature 4200 to 4400 K) at 93 to 98 K/ps, with its pressure corrected to DFT's, to 45% of their starting temperature, and then to 300 K in a few ps. VASP, in r²SCAN+rVV10 without spin, then relaxed each glass's atoms and volume at 0 K. Springs kept the hot anions from pairing. So fast a quench leaves more disorder than a real glass has, and the composition may really crystallise or unmix.", "cell": "Number 3 of 6. One cell's values scatter about the glass's.", "atoms_in_the_cell": {"Hf": 24, "O": 65, "Si": 3, "Ta": 2, "Zr": 3}, "structure": {"method": "A learned potential's quench, last relaxed in r²SCAN+rVV10 by our DFT code.", "cubic_cell_side_angstrom": 10.499, "positions_angstrom": {"Hf": [[3.6, 3.49, 2.89], [10.4, 10.44, 9.61], [9.27, 3.0, 7.29], [8.58, 5.18, 9.87], [1.75, 5.32, 7.84], [7.13, 9.27, 9.06], [6.68, 4.82, 2.66], [1.33, 8.34, 4.19], [9.73, 0.41, 4.98], [10.1, 8.1, 7.26], [4.38, 7.75, 6.6], [9.56, 2.71, 2.43], [4.0, 7.1, 3.37], [6.4, 1.3, 2.83], [4.25, 2.79, 7.55], [7.3, 7.89, 4.8], [3.46, 8.12, 10.29], [4.4, 1.16, 0.15], [2.59, 10.41, 7.74], [0.95, 5.42, 2.52], [6.79, 0.4, 6.42], [0.78, 2.85, 10.19], [7.76, 1.92, 9.93], [8.95, 9.57, 1.96]], "O": [[8.7, 7.24, 6.1], [0.18, 6.7, 4.0], [4.78, 5.31, 3.5], [6.07, 6.55, 6.33], [10.42, 4.19, 8.76], [8.6, 0.82, 3.05], [7.54, 3.06, 2.82], [0.39, 9.3, 5.75], [7.46, 5.35, 0.97], [7.57, 5.93, 4.09], [9.12, 3.16, 0.44], [0.55, 6.43, 6.71], [0.04, 3.96, 5.95], [5.12, 3.94, 1.45], [5.11, 2.58, 3.83], [3.65, 8.72, 8.45], [4.01, 0.94, 8.64], [9.77, 6.92, 9.12], [2.32, 4.21, 9.58], [2.78, 9.71, 3.61], [6.78, 9.82, 2.13], [8.07, 4.61, 6.5], [10.36, 8.74, 0.51], [6.89, 0.74, 8.5], [10.28, 6.04, 0.9], [5.34, 9.63, 10.36], [3.68, 9.67, 6.15], [8.96, 9.41, 8.33], [6.28, 1.64, 0.76], [0.18, 2.0, 3.99], [0.29, 1.53, 6.42], [0.29, 1.04, 0.98], [2.75, 9.93, 0.52], [2.77, 1.47, 6.22], [4.82, 7.93, 1.64], [2.92, 7.36, 5.09], [9.56, 1.65, 8.86], [1.0, 9.26, 8.36], [0.24, 9.84, 3.14], [7.26, 6.03, 8.6], [9.73, 4.48, 3.35], [8.44, 0.04, 0.09], [4.49, 6.32, 10.08], [5.24, 1.63, 6.33], [2.87, 5.04, 1.58], [3.35, 6.31, 7.54], [2.87, 2.24, 1.04], [2.52, 3.78, 6.81], [4.42, 0.66, 2.27], [2.59, 1.86, 3.77], [1.5, 1.23, 9.12], [4.71, 3.07, 9.58], [7.28, 8.12, 0.29], [7.82, 3.53, 8.76], [6.03, 0.17, 4.5], [6.23, 9.01, 7.26], [8.2, 9.69, 5.46], [1.76, 7.1, 9.96], [2.12, 7.29, 2.51], [2.03, 4.27, 4.06], [5.31, 8.08, 4.5], [8.3, 1.68, 6.03], [5.53, 4.23, 7.31], [8.41, 8.2, 3.18], [0.79, 3.56, 1.61]], "Si": [[6.72, 5.33, 7.22], [6.07, 8.82, 1.12], [0.21, 7.26, 10.42]], "Ta": [[1.5, 2.72, 5.34], [3.98, 4.62, 0.06]], "Zr": [[2.05, 0.47, 2.12], [4.05, 0.58, 4.67], [9.43, 5.54, 5.12]]}}, "density": {"method": "The volume that VASP's r²SCAN+rVV10 gave after the learned potential's quench.", "known_error": "It was 4% from the measured density (root mean square) in 45 oxide glasses and dense films.", "g_per_cm3": 8.67}, "thermal_conductivity": {"method": "Calculated by the harmonic theory of Allen and Feldman, in r²SCAN+rVV10 without spin, by our plane-wave PAW DFT code. That relaxed the cell's atoms again at its volume, to 0.003 eV/Å, and found its force constants by perturbation theory, at 500 eV and Γ. They were interpolated to 4×4×4 wavevectors, with the long-ranged forces of the Born charges. A mode's diffusivity sums its couplings to the others by the heat flux, and we gave that sum's delta function a Gaussian's standard deviation of 1.2 meV, which is four spacings of the lower half of the modes. The modes have Bose–Einstein statistics, and the structure is frozen at every temperature. Anharmonicity, the long free paths of sound waves, any electrons' heat and a film's interfaces are left out.", "known_error": "It usually reads low, and it failed its check on films. For about 55 bulk oxide glasses at room temperature, it gave a median 0.8 of the measured value, and 0.65 to 1.1 for eight in ten. About a quarter of those were measured as diffusivities, which we multiplied by our own heat capacities. For 19 oxide and nitride films the median was 0.8 too, but that range was 0.5 to 1.6, and it predicted the changes between one laboratory's films no better than assuming none. In–Zn and In–Ga–Zn oxides read 0.45 to 0.75, and no oxide of Hf or Zr could be checked. Other temperatures are nearly unchecked, and the cold values can be much lower still, as Si₃N₄'s was at 100 K.", "at_300_k_w_per_m_k": 0.849, "along_x_y_and_z_at_300_k_w_per_m_k": [0.847, 0.829, 0.871], "by_temperature_w_per_m_k": {"100 K": 0.408, "150 K": 0.57, "200 K": 0.694, "250 K": 0.784, "300 K": 0.849, "400 K": 0.93, "500 K": 0.976, "600 K": 1.0}}, "dielectric_response": {"method": "Perturbation theory in r²SCAN+rVV10 by our DFT code, on a shifted 2×2×2 mesh, with the ions' part from the harmonic modes at Γ. One soft mode can dominate that part in a cell.", "known_error": "These weren't themselves checked against measurements. In 356 oxide cells both constants were a median 2% above those of a method in VASP, whose static constant erred by about 25% against measured oxides. That one was 1.6 to 1.8 times too high for five of nine films with much La or Zr, and only 0.4 to 0.6 of the four highest measured constants, those of Nb₂O₅, SrTa₂O₆, LaLuO₃ and a bismuth borate.", "electronic_dielectric_constant": 4.35, "static_dielectric_constant": 19.0, "mean_born_charges_e": {"Hf": 5.02, "O": -2.44, "Si": 3.64, "Ta": 5.85, "Zr": 5.16}}, "run_times": ["r²SCAN+rVV10 relaxation, perturbation theory with a field and Allen–Feldman sums in our DFT code (97 atoms): 636 s on 16 vCPUs (AMD EPYC)."]}